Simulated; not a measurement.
{"formula": "MgSbSe2Br", "space_group": "C2/m", "property": "refractive index and optical absorption", "method": {"name": "r²SCAN+rVV10 by independent particles, moved to HSE06's gap, without excitons, local fields, phonons or spin–orbit coupling", "program": "dft", "known_error": "In our tests on 54 crystals with direct gaps over 1.2 eV, it missed the refractive index measured below the gap by 3% on average, while Abbe numbers were about a quarter too high, and absorption near the edge was often only half the measured."}, "notes": ["If p, d or f levels of Sb form a band edge, spin–orbit coupling mixes them, which can shrink the spread between polarisations.", "The onsets share the error of HSE06's gap. In our tests on 150 semiconductors to which it gave 1 to 4 eV, HSE06 missed the measured gap by 0.3 eV on average, and was up to about 1 eV too narrow in ionic ones.", "Coordinates of k are in the reciprocal axes of the conventional cell.", "The remaining notes are on the crystal's structure and ground state.", "The gap in r²SCAN+rVV10 is typically 20 to 30% too narrow, by our tests."], "caution": "Some of these results are doubtful; see the notes after them.", "values": {"refractive_index_at_long_wavelengths": 2.8, "electronic_permittivity": 7.84, "refractive_index_at_589_nm": 3.17, "refractive_index_at_589_nm_by_polarisation": {"at 33° from c": 2.72, "at 32° from a": 3.36, "along b": 3.39}, "birefringence_at_long_wavelengths": 0.426, "birefringence_at_589_nm": 0.674, "abbe_number": null, "onset_of_direct_absorption_at_1_per_μm_eV": 2.39, "onset_above_band_gap_eV": 0.14, "onset_of_direct_absorption_at_10_per_μm_eV": 2.82, "direct_absorption_at_589_nm_per_μm": 0, "efficiency_of_an_ideal_solar_cell_0.5_μm_thick_by_direct_absorption_percent": 13.6}, "structure": {"cell": {"a": 13.069, "b": 3.947, "c": 10.029, "beta": 89.52}, "sites": [["Mg", "2a", 0, 0, 0], ["Mg", "2c", 0, 0, 0.5], ["Sb", "4i", 0.2893, 0, 0.1909], ["Se", "4i", 0.0748, 0, 0.7537], ["Se", "4i", 0.3615, 0, 0.947], ["Br", "4i", 0.372, 0, 0.57]], "relaxed_in": "r²SCAN+rVV10", "starting_structure": "a calculated one, made by putting other elements into a structure from the Materials Project or the Crystallography Open Database and relaxing it with the learned potential PET-OMat"}, "ground_state": {"method": "r²SCAN+rVV10", "program": "dft", "energy_above_hull_meV_per_atom": 0, "magnetic_order": "none"}, "notes_on_the_results": {"notes": ["Every transition is moved up by 0.36 eV, which makes the least direct gap 2.37 eV, as in HSE06. The band gap in HSE06 is 2.24 eV, and without phonons nothing is absorbed between the two.", "The transition across r²SCAN+rVV10's least direct gap, at a point near k = (0.75, 0, 0), is allowed: its Kane energy 2|p|²/m is 1.26 eV, as a mean over polarisations.", "Some polarisation reaches 1 per μm at 2.37 eV, and at 2.68 eV all of them do, a spread of 0.32 eV. The first polarisation lies at 27° from a and the last along b, 90° apart.", "Up to 9 eV, the mean ε₂, smoothed by 0.1 eV, has a peak of 16 at 4.4 eV.", "The mean index rises by 0.4710 from 656 to 486 nm, for an Abbe number of 4.6, which doesn't count, since the crystal absorbs at or near those wavelengths.", "Sunlight (AM1.5G) offers 9.9 mA/cm² above the band gap of 2.24 eV, of which a film 500 nm thick on a mirror, with no reflection at its front, absorbs 7.6 by direct transitions. With only the radiative loss of a perfect absorber with that gap, a film's efficiency would be 13.6%.", "Spin–orbit coupling, which is left out, narrows the least direct gap by 0.10 eV, and may move the onsets by as much."]}, "run_times": {"this_property": ["HSE06 single point with band energies (10 atoms, 48 k-points, bands at 2 k-points): 19 s on 16 vCPUs (AMD EPYC).", "r²SCAN+rVV10 single point with independent-particle optics (10 atoms, 80 k-points, 40-point k-mesh for the optics, 112 bands, k·p interpolation between the k-points): 42 s on 4 vCPUs (AMD EPYC).", "r²SCAN+rVV10 single point with independent-particle optics (10 atoms, 80 k-points, 1 k-point for the optics, 19 empty bands): 28 s on 4 vCPUs (AMD EPYC).", "Together these used 9.7 vCPU-minutes."]}}